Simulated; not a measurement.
{"formula": "Yb2SnNbO6", "space_group": "C2/m", "property": "orbital make-up of the electronic states", "method": {"name": "r²SCAN, with Löwdin's projections of the states", "program": "our DFT code", "known_error": "In our tests on 61 crystals, our DFT code and VASP agreed within 0.05 eV on a centre and 1 point on a share nine times in ten, but another choice of orbitals often changes a share by 10 to 60% of itself, and typically moves a centre by 0.1 eV, or by 0.3 for an early metal's d and 0.7 for a metal's p."}, "notes": ["Our DFT code projects the states on free atoms' orbitals, made orthogonal by Löwdin's method, and our own script averages over energy, so counts and shares are approximate.", "A shell's centre is the mean energy of the middle 80% of its filled states, over all its element's atoms, and its marks are the means around their 10% and 90% points. Its count includes its share of the bonds, so a formally empty shell has one too.", "What a shell has below the lowest energy that is counted, as in the 2s bands of N, O and F, is left out, so its count can be short.", "Energies are from the Fermi level, and states are counted down to −12 eV, or −17 for Sn 5s. A shell may have gaps between its marks, so its centre is a mean and needn't be a level. Weight in a distant band can pull a mark far out, and the centre too.", "Densities of states are of both spins, and are converged to about 5%, except beside narrow peaks and in dips. Those at the Fermi level are averaged over about 0.1 eV, so beside a steep edge they take in its tail.", "Most metals' empty p shells aren't projected on, so their neighbours' counts and shares take in part of that weight.", "The d shell of Yb is wide enough to take in part of the neighbours' states, so its weight in the filled states and at the Fermi level can be too high.", "These states are calculated without spin–orbit coupling, which would split Sn 5p and Yb 4f.", "The remaining notes are on the crystal's structure and ground state.", "r²SCAN binds trivalent Yb too weakly, by about 0.6 eV for each Yb atom beyond its usual error, and divalent YbCl₂ by 0.4, in our tests against measurement. It also puts Yb's filled 4f levels too high, which narrows the gap of a compound of divalent Yb or closes it.", "r²SCAN can give a metal moments that are too large, or that the real one lacks, and can choose the wrong order."], "caution": "The crystal's structure or ground state is in some doubt; see the notes after the results.", "structure": {"cell": {"a": 10.317, "b": 5.632, "c": 5.496, "beta": 116.58}, "sites": [["Yb", "4i", 0.2463, 0, 0.7032], ["Sn", "2a", 0, 0, 0], ["Nb", "2d", 0, 0.5, 0.5], ["O", "4i", 0.3238, 0, 0.1463], ["O", "8j", 0.0975, 0.257, 0.3705]], "relaxed_in": "r²SCAN", "starting_structure": "a calculated one from the Alexandria database"}, "values": {"filled_shells": {"Yb 5d": {"electrons_per_atom": 1.1, "centre_eV": -5.29, "lower_mark_eV": -7.9, "upper_mark_eV": -3.1}, "Yb 4f": {"electrons_per_atom": 13.4, "centre_eV": -1.08, "lower_mark_eV": -1.6, "upper_mark_eV": -0.6}, "Sn 5s": {"electrons_per_atom": 1.6, "centre_eV": -5.57, "lower_mark_eV": -8.7, "upper_mark_eV": -1.3}, "Sn 5p": {"electrons_per_atom": 0.9, "centre_eV": -5.49, "lower_mark_eV": -6.9, "upper_mark_eV": -2.9}, "Nb 4d": {"electrons_per_atom": 2.5, "centre_eV": -6.01, "lower_mark_eV": -7.1, "upper_mark_eV": -3.5}, "O 2p": {"electrons_per_atom": 4.9, "centre_eV": -4.69, "lower_mark_eV": -6.6, "upper_mark_eV": -3.0}}, "states_at_the_fermi_level_per_eV_per_atom": 1.06, "mean_states_per_eV_per_atom_in_ranges_from_the_fermi_level": {"−1.5 to 0 eV": 1.68, "−0.3 to 0 eV": 0.33, "0 to 0.3 eV": 0.34, "0 to 1.5 eV": 0.26}, "shares_at_the_fermi_level_percent": {"Yb 4f": 96, "O 2p": 2, "Yb 5d": 1, "Nb 4d": 1, "Sn 5p": 1}, "states_at_the_fermi_level_per_eV_per_atom_of_its_element": {"Yb 5d": 0.042, "Yb 4f": 5.07, "Sn 5s": 0.002, "Sn 5p": 0.068, "Nb 4d": 0.074, "O 2p": 0.035}}, "ground_state": {"method": "r²SCAN", "program": "our DFT code", "energy_above_hull_meV_per_atom": 245, "magnetic_order": "ferromagnetic", "kind_of_order_is_decided_in_this_method": false}, "notes_on_the_results": {"notes": ["Within 1.5 eV of the Fermi level the density of states, per eV and atom and averaged over about 0.1 eV, is highest (6.49) at −1.20 eV. It stays above half of that from −1.33 to −1.07 eV. Unaveraged, it is under 0.002, as in a gap or a very light band, from about −0.52 to −0.07 eV.", "The remaining notes are on the crystal's structure and ground state.", "The crystal's relaxation moved far from the starting structure.", "The magnetic order is undecided, since the lowest states are too close to rank with confidence.", "With an open 4f shell on Yb, the crystal may really have a gap: in our tests r²SCAN left none in NaYbS₂, to which HSE06 gave 2.2 eV."]}, "run_times": {"this_property": ["Our DFT code, r²SCAN single point with density of states (10 atoms, 448 k-points, 14×14×14 k-mesh for the density of states, spin-polarised): 95 s on 16 vCPUs (Intel Xeon)."]}}